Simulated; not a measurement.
{"formula": "Ag2Te", "space_group": "P2_1/c", "property": "Seebeck coefficient against doping and temperature", "of": {"carriers": "holes"}, "method": {"name": "Boltzmann equation at a constant relaxation time, on r²SCAN's bands with spin–orbit coupling", "program": "The DFT code and BoltzTraP2 26.3.1", "known_error": "In our tests on six undoped semimetals at 300 K, it had the wrong sign in four, and missed the measured coefficients by 9 to 177 μV/K. In later tests with the DFT code on ScAs and WSi₂, whose bands overlap by over 1 eV, it had the right signs, and missed their small coefficients by up to 7 μV/K. In our tests on 18 doped crystals with gaps under 1 eV in r²SCAN, it missed 76 measured coefficients by 24 μV/K in the median, and nine in ten by under 100."}, "notes": ["BoltzTraP2 interpolated the bands from 657 k-points that symmetry leaves distinct, and misses further points near the edges by about 1 meV.", "Each mass is that of one parabolic band with as many holes and the same conductivity or Seebeck coefficient. Those are of the holes alone, and count the undoped crystal's own among them.", "The values without an axis are for grains of all orientations side by side. In so low a symmetry the axes are the conductivity's principal ones, which are found anew at each doping and temperature.", "While one sign of carrier conducts, the coefficient depends on how the relaxation time changes with energy, and not on its length. The second set of values has scattering in proportion to the density of states, which in doped crystals missed measurements by more, nearly always falling short, and sometimes had the wrong sign. Among undoped semimetals it had the measured sign in CoSi, NbP, NbAs, TaAs and ScAs, but on r²SCAN's bands not in Fe₂VAl.", "The highest power factor is sought among the dopings of 10¹⁷ to 10²¹ per cm³ that give the coefficient the carriers' own sign, and leave the Fermi level within 0.5 eV of the overlap.", "Doping only moves the Fermi level in the static crystal's bands, which is crude at 10²¹ per cm³. Phonon drag and polarons are left out, and whether the crystal can be so doped or so heated isn't calculated.", "The remaining notes are on the crystal's structure and ground state.", "A real form can lie above another if it is made at high pressure or temperature. DFT can also misrank two forms, as r²SCAN puts rutile above anatase, and hcp Co above bcc.", "r²SCAN puts Cu's and Ag's filled d levels too high, so such a compound's gap is typically 0.6 to 1.1 eV too narrow, and can close."], "caution": "Some of these results are doubtful; see the notes after them.", "values": {"net_doping_per_cm3": [1e+18, 1e+19, 1e+20, 1e+21], "seebeck_coefficient_microvolt_per_K": {"300 K": [6, 40, 145, 58], "600 K": [6, 25, 142, 104], "900 K": [1, 11, 102, 131]}, "seebeck_coefficient_with_scattering_by_density_of_states_microvolt_per_K": {"300 K": [-70, -84, -124, 17], "600 K": [-57, -63, -102, -21], "900 K": [-50, -53, -79, -84]}, "seebeck_coefficient_by_axis_microvolt_per_K": {"best conducting": {"300 K": [-45, -36, 170, 53], "600 K": [-40, -32, 218, 95], "900 K": [-41, -36, 30, 123]}, "second": {"300 K": [-22, 210, 94, 60], "600 K": [-23, -6, 63, 108], "900 K": [-23, -13, 207, 129]}, "third": {"300 K": [177, 12, 145, 67], "600 K": [153, 178, 126, 118], "900 K": [126, 142, 81, 148]}}, "conductivity_over_relaxation_time_1e18_per_ohm_m_s": {"300 K": [3.2, 3.2, 6.3, 45], "600 K": [5.9, 5.9, 7.7, 41], "900 K": [9.0, 8.9, 9.8, 38]}, "conductivity_over_relaxation_time_by_axis_1e18_per_ohm_m_s": {"best conducting": {"300 K": [5.3, 4.8, 10, 69], "600 K": [9.3, 8.9, 9.7, 62], "900 K": [14, 13, 12, 54]}, "second": {"300 K": [2.2, 2.5, 5.0, 37], "600 K": [4.7, 4.5, 8.3, 34], "900 K": [7.5, 7.4, 9.9, 32]}, "third": {"300 K": [2.0, 2.1, 3.7, 30], "600 K": [3.8, 4.2, 5.2, 29], "900 K": [6.0, 6.2, 7.4, 27]}}, "undoped_seebeck_coefficient_microvolt_per_K": {"300 K": 2, "600 K": 4, "900 K": 0}, "undoped_seebeck_coefficient_with_scattering_by_density_of_states_microvolt_per_K": {"300 K": -68, "600 K": -56, "900 K": -50}, "undoped_seebeck_coefficient_by_axis_microvolt_per_K": {"best conducting": {"300 K": -46, "600 K": -41, "900 K": -42}, "second": {"300 K": -26, "600 K": -24, "900 K": -24}, "third": {"300 K": 171, "600 K": 150, "900 K": 124}}, "undoped_conductivity_over_relaxation_time_1e18_per_ohm_m_s": {"300 K": 3.2, "600 K": 5.9, "900 K": 9.1}, "undoped_conductivity_over_relaxation_time_by_axis_1e18_per_ohm_m_s": {"best conducting": {"300 K": 5.4, "600 K": 9.3, "900 K": 14}, "second": {"300 K": 2.2, "600 K": 4.7, "900 K": 7.6}, "third": {"300 K": 1.9, "600 K": 3.8, "900 K": 6.0}}, "undoped_carriers_of_each_sign_per_cm3": {"300 K": 1.1e+19, "600 K": 2.5e+19, "900 K": 4.4e+19}, "fermi_level_below_the_valence_band_top_eV": {"300 K": [-0.04, -0.03, 0.02, 0.17], "600 K": [-0.11, -0.09, -0.02, 0.15], "900 K": [-0.17, -0.16, -0.09, 0.12]}, "conductivity_mass_in_electron_masses": {"300 K": [0.51, 0.51, 0.52, 0.62], "600 K": [0.57, 0.57, 0.58, 0.68], "900 K": [0.66, 0.66, 0.67, 0.76]}, "seebeck_mass_in_electron_masses": {"300 K": [1.9, 1.9, 1.9, 2.0], "600 K": [1.9, 1.9, 1.9, 1.9], "900 K": [1.9, 1.9, 1.9, 1.8]}, "highest_power_factor_over_relaxation_time_1e10_W_per_m_K2_s": {"300 K": 20, "600 K": 47, "900 K": 65}, "doping_at_that_power_factor_per_cm3": {"300 K": 4e+20, "600 K": 7e+20, "900 K": 9e+20}, "seebeck_coefficient_at_that_power_factor_microvolt_per_K": {"300 K": 104, "600 K": 127, "900 K": 135}, "overlap_of_these_bands_eV": 0.03}, "structure": {"cell": {"a": 8.004, "b": 4.498, "c": 9.054, "beta": 121.93}, "sites": [["Ag", "4e", 0.0322, 0.1174, 0.1589], ["Ag", "4e", 0.3349, 0.645, 0.3471], ["Te", "4e", 0.2724, 0.1468, 0.5316]], "relaxed_in": "r²SCAN", "starting_structure": "a measured one from the Crystallography Open Database"}, "ground_state": {"method": "r²SCAN", "program": "dft", "energy_above_hull_meV_per_atom": 9, "magnetic_order": "none"}, "notes_on_the_results": {"notes": ["The undoped crystal's own electrons and holes change the coefficient by 10 μV/K or more up to 10²⁰ per cm³ at 300 K, up to 10²⁰ at 600 K and up to 10²⁰ at 900 K, and the second set's often at heavier doping and lower temperature too. Those values hang on the overlap, and on giving electrons and holes the same relaxation time. r²SCAN can close a real gap. HSE06 gives these bands a gap of 0.03 eV.", "The bands have an overlap of 0.03 eV, against an overlap of 0.10 eV without spin–orbit coupling. A narrow gap or an overlap can change much with the method, and these results with it.", "Within 0.3 eV of their top, the valence bands have maxima at a point near k = (0.08, 0.13, 0.35) (4 valleys), at a point near k = (0.15, 0, −0.1) (2 valleys, 0.06 eV lower), at a point near k = (0, 0.38, 0) (2 valleys, 0.12 eV lower) and at a point near k = (0.15, 0, −0.19) (2 valleys, 0.18 eV lower). Here k is in the reciprocal axes of the conventional cell. Valleys with a barrier of under 15 meV between them count as one.", "If the real crystal has a gap, even HSE06 may leave it too narrow or closed, since the structure was relaxed without one, which can move the bonds that set it.", "The undoped values hang on the overlap, and the coefficient above all on the assumption that electrons and holes have the same relaxation time. At 300 and 600 K the two sets disagree even in its sign, so the bands alone don't settle it.", "The remaining notes are on the crystal's structure and ground state.", "The crystal lies 9 meV per atom above another structure of this formula, one from our own calculations in space group P2_1/c too but with its atoms arranged differently."]}, "run_times": {"this_property": ["r²SCAN+SOC single point with band energies, 6 runs (12 atoms, 180 k-points): from 51 s (bands at 44 k-points) to 1.9 min (bands at 164 k-points) on 16 vCPUs (AMD EPYC), summing to 7.8 min.", "BoltzTraP2, band interpolation and Boltzmann transport (12 atoms, 8 bands, 657 irreducible k-points): 24 s on 4 vCPUs (AMD EPYC).", "BoltzTraP2, band interpolation and search for valleys (12 atoms, 8 bands, 657 irreducible k-points): 22 s on 4 vCPUs (AMD EPYC).", "Together these used 2.1 vCPU-hours."]}}